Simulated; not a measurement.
{"material": "amorphous SiO₂/largely crystalline HfO₂ with an oxide layer of 75% Sn and 25% W", "family": "dipole layers between amorphous silica and largely crystalline hafnia", "design": {"dopant": "Sn", "codopant": "W", "share": 25}, "added_cations_1e14_per_cm2": {"Sn": 5.44, "W": 1.81}, "method": "Learned potentials made this structure. NEP89 quenched the two films, and PET-MAD relaxed them, and then, with every mass set to 25 u, melted the middle of the stack at 5000 K, held it at 3200 K for 4.5 ps, cooled it to 1400 K in 9 ps and then to 100 K, and relaxed it. r²SCAN at 500 eV (PAW, Γ point, dipole correction) then relaxed it for up to 12 steps, towards 0.12 eV/Å. Atoms tagged 0 stayed where the potentials put them, and those tagged 2 moved as one body. The undoped stacks' and crystalline oxides' values were calculated beforehand in the DFT code, with the same PAW files. A threshold shift is the vacuum step of a blank, which is the same stack with a layer of HfO₂, less this stack's.", "check_against_measurements": "This method missed its check: for six elements, differences between mean shifts were 0.32 V off, where 0.25 was allowed and predicting no change gives 0.44. That supports a large change's direction, and not its size. The other quantities are unchecked. No measured shift was compared for Sn. No measured shift was compared for W.", "limits": "There is no silicon channel, gate metal or fixed charge, and the layer was put at the interface by hand. The potentials have no explicit long-range electrostatics. PET-MAD's energies favour large dipoles more than r²SCAN's do, so it probably exaggerates differences between layers. The slab's free faces can set its gap. The melt's height is fixed by an assumed volume for each oxide, which the added thickness mostly repeats.", "note": "This is one small glass. Its step scatters from glass to glass by 0.6 to 1.2 V, depending on the layer, so only the mean of many is a prediction. A state's shares are as the DFT code divides it among the atoms, and another division would give other shares.", "zero_of_the_shifts": "The blank only adds HfO₂ to HfO₂, which should shift nothing, yet its vacuum step lies 0.26 ± 0.05 V from that of the stack with no layer, for an unknown cause. So the zero of these shifts is unsure by about that much, and those from the blank were mostly more negative than the measured ones. This layer's mean shift is negative from the blank and positive from the stack with no layer, so the calculation doesn't show which way it moves a threshold.", "threshold_shift_of_all_cells_V": {"mean": -0.111, "standard_error": 0.076, "cells": 116, "mean_from_the_stack_with_no_layer": 0.153}, "left_out_of_the_mean_because": "the gap was under 0.2 eV", "r2SCAN": {"vacuum_step_hafnia_less_silica_eV": -3.261, "slab_gap_eV": 0.025, "highest_filled_state_shares": {"O": 0.95, "Si": 0.05, "Hf": 0.0, "Sn": 0.0, "W": 0.0}, "lowest_empty_state_shares": {"O": 0.51, "Si": 0.01, "Hf": 0.01, "Sn": 0.32, "W": 0.15}, "threshold_shift_V": 2.377, "largest_force_left_eV_per_angstrom": 0.111, "dopants": {"Sn": {"effective_coordination_number": 5.59, "oxygen_bond_angstrom": 2.084, "share_of_its_oxygens_on_Si": 0.11, "share_of_its_oxygens_on_Hf": 0.71}, "W": {"effective_coordination_number": 4.55, "oxygen_bond_angstrom": 1.858, "share_of_its_oxygens_on_Si": 0.0, "share_of_its_oxygens_on_Hf": 0.55}}, "Si_O_Si_bridges": 46, "oxygens_on_one_Si": 4, "O_O_bonds": 0}, "structure_from_the_learned_potentials": {"cell_angstrom": [10.5, 10.5, 30.0], "elements": "O Si O O O O Si O O O Si O O Si O O Si Si Si O O Si O O O Si Si O Si O O O Si O O Si Si O O Si O Si O Si O O O O Si Si O O Si O O Si O O Si O O O O O O O Si O O O Si O O O Hf O O O O O Hf O O Hf O O Hf O O O Hf O O O Hf O O O Hf O Hf O O O O O O O O O O O Hf O O Hf Hf Hf O O Hf O O Hf Hf Hf Hf Hf Hf Hf O O O Hf Hf Hf O O O O O O Hf O O O Sn Sn O O O W O O O O O O O O O O W Sn Sn Sn O O O Sn", "tags": "01001000101100110111010010110011010010011000100000010010000101110110111111221222111211221221211221211122211212222211212222212122211111112111121211111111111111111111111111", "positions_angstrom": [[7.891, 5.193, 6.494], [9.402, 1.707, 10.5], [6.822, 0.282, 8.224], [1.609, 0.13, 8.175], [1.805, 1.52, 10.445], [0.536, 1.276, 6.053], [8.693, 3.921, 7.158], [8.406, 7.182, 8.196], [1.812, 8.324, 14.589], [0.491, 7.145, 8.088], [9.053, 4.549, 10.278], [7.847, 1.755, 10.021], [2.058, 3.404, 5.544], [9.74, 7.282, 9.134], [9.741, 6.04, 10.25], [7.016, 8.771, 9.994], [4.563, 2.6, 8.433], [1.831, 8.181, 12.971], [2.01, 5.037, 13.097], [7.564, 4.557, 10.896], [5.439, 8.671, 7.928], [9.715, 9.295, 11.507], [3.94, 5.146, 5.406], [1.858, 6.798, 5.815], [3.115, 5.26, 9.876], [4.308, 0.776, 6.104], [6.211, 5.407, 10.865], [0.418, 8.749, 12.408], [6.03, 9.64, 9.078], [7.02, 7.79, 6.021], [5.532, 8.911, 12.169], [2.956, 9.096, 12.165], [7.302, 1.797, 8.49], [9.853, 8.65, 9.998], [4.41, 7.724, 5.66], [0.564, 7.515, 6.492], [6.907, 8.317, 11.549], [9.622, 7.086, 5.864], [4.414, 2.258, 5.356], [3.604, 4.071, 10.852], [9.648, 0.437, 11.485], [1.221, 1.483, 8.977], [6.127, 2.892, 8.531], [3.434, 6.524, 6.142], [3.114, 4.699, 14.231], [3.928, 3.719, 7.478], [5.436, 10.142, 5.747], [4.317, 1.161, 7.696], [8.194, 6.815, 6.615], [3.628, 3.622, 5.89], [8.135, 2.38, 7.206], [2.093, 6.606, 12.606], [0.884, 2.815, 6.474], [3.536, 6.479, 7.752], [10.095, 1.405, 9.075], [1.424, 10.497, 6.553], [8.848, 4.271, 8.719], [2.868, 0.084, 5.816], [5.616, 8.594, 6.311], [9.764, 3.248, 10.979], [0.703, 9.109, 6.234], [6.662, 6.722, 11.713], [2.433, 3.97, 11.928], [4.781, 10.103, 10.06], [10.112, 3.799, 6.385], [3.969, 2.766, 9.934], [4.068, 6.395, 9.261], [1.507, 2.741, 7.99], [5.63, 5.881, 9.406], [8.314, 8.764, 12.165], [4.22, 8.996, 11.17], [3.957, 7.702, 10.207], [4.499, 3.771, 19.661], [6.698, 8.644, 20.695], [10.118, 0.67, 23.115], [8.371, 10.054, 22.828], [6.645, 0.842, 21.016], [6.619, 9.732, 24.64], [8.369, 7.33, 22.636], [8.366, 2.081, 22.629], [6.712, 9.975, 19.12], [3.522, 6.49, 17.11], [1.369, 9.024, 18.539], [4.868, 8.585, 24.217], [0.66, 1.335, 18.798], [5.053, 8.638, 18.745], [1.367, 8.586, 24.221], [1.367, 4.808, 22.831], [3.11, 6.236, 20.923], [4.867, 10.055, 22.825], [8.367, 3.332, 24.215], [6.622, 6.132, 21.028], [8.368, 4.806, 22.828], [1.77, 3.743, 19.43], [10.063, 10.093, 19.012], [3.119, 2.039, 24.584], [3.122, 7.29, 24.593], [9.904, 3.432, 20.455], [6.618, 5.919, 23.119], [3.025, 1.308, 20.925], [4.929, 2.05, 20.512], [10.05, 7.584, 16.785], [4.865, 4.807, 22.829], [6.614, 7.291, 24.588], [6.617, 2.04, 24.582], [8.424, 8.651, 18.836], [7.757, 3.436, 18.233], [4.864, 7.332, 22.633], [3.169, 8.821, 20.391], [4.865, 2.081, 22.628], [10.114, 2.038, 24.587], [1.367, 10.056, 22.828], [3.117, 0.67, 23.113], [1.364, 7.334, 22.638], [10.079, 0.87, 21.015], [8.324, 2.135, 20.492], [8.369, 8.584, 24.219], [1.658, 7.643, 16.439], [3.116, 9.732, 24.641], [1.364, 2.083, 22.631], [4.866, 3.332, 24.214], [10.119, 9.731, 24.644], [10.115, 7.289, 24.597], [1.435, 7.647, 20.439], [10.117, 5.922, 23.122], [10.271, 4.962, 19.179], [1.366, 3.334, 24.217], [6.619, 0.668, 23.113], [3.116, 5.922, 23.121], [1.688, 2.526, 17.344], [2.897, 1.054, 17.566], [3.461, 8.962, 16.732], [1.377, 6.309, 18.889], [6.516, 4.808, 19.315], [4.905, 7.546, 20.538], [3.225, 5.163, 18.828], [6.617, 4.48, 24.642], [8.625, 4.172, 15.52], [8.399, 5.823, 19.174], [0.02, 4.032, 17.481], [5.013, 6.195, 19.096], [10.117, 4.479, 24.644], [1.172, 2.183, 20.534], [3.116, 4.48, 24.644], [5.748, 4.547, 17.359], [8.414, 8.742, 14.847], [7.11, 6.306, 14.541], [5.245, 7.972, 16.791], [3.128, 3.959, 17.138], [6.719, 9.503, 17.058], [6.726, 3.331, 20.676], [7.151, 3.531, 16.437], [6.822, 1.902, 16.103], [7.203, 7.08, 16.651], [4.993, 0.637, 19.097], [9.501, 10.13, 17.035], [10.187, 8.699, 20.584], [0.994, 2.529, 15.547], [1.276, 5.857, 15.886], [5.016, 4.563, 11.563], [5.125, 6.88, 15.073], [8.299, 0.78, 19.045], [8.553, 8.627, 16.551], [8.432, 7.428, 20.518], [3.316, 9.92, 18.525], [4.236, 5.064, 15.758], [0.47, 4.712, 13.502], [6.059, 4.372, 15.015], [10.219, 6.202, 20.989], [0.148, 4.307, 15.399]]}, "structure_after_r2SCAN": {"cell_angstrom": [10.5, 10.5, 30.0], "elements": "O Si O O O O Si O O O Si O O Si O O Si Si Si O O Si O O O Si Si O Si O O O Si O O Si Si O O Si O Si O Si O O O O Si Si O O Si O O Si O O Si O O O O O O O Si O O O Si O O O Hf O O O O O Hf O O Hf O O Hf O O O Hf O O O Hf O O O Hf O Hf O O O O O O O O O O O Hf O O Hf Hf Hf O O Hf O O Hf Hf Hf Hf Hf Hf Hf O O O Hf Hf Hf O O O O O O Hf O O O Sn Sn O O O W O O O O O O O O O O W Sn Sn Sn O O O Sn", "tags": "01001000101100110111010010110011010010011000100000010010000101110110111111221222111211221221211221211122211212222211212222212122211111112111121211111111111111111111111111", "positions_angstrom": [[7.891, 5.193, 6.494], [9.414, 1.744, 10.466], [6.822, 0.282, 8.224], [1.609, 0.13, 8.175], [1.707, 1.542, 10.47], [0.536, 1.276, 6.053], [8.693, 3.921, 7.158], [8.406, 7.182, 8.196], [1.749, 8.496, 14.493], [0.491, 7.145, 8.088], [9.054, 4.58, 10.266], [7.845, 1.784, 10.021], [2.058, 3.404, 5.544], [9.74, 7.282, 9.134], [9.755, 6.063, 10.259], [6.935, 8.678, 10.021], [4.563, 2.6, 8.433], [1.799, 8.318, 12.871], [1.938, 5.186, 12.907], [7.577, 4.686, 10.935], [5.439, 8.671, 7.928], [9.659, 9.354, 11.452], [3.94, 5.146, 5.406], [1.858, 6.798, 5.815], [3.177, 5.304, 9.872], [4.308, 0.776, 6.104], [6.192, 5.458, 10.995], [0.342, 8.773, 12.358], [6.03, 9.64, 9.078], [7.02, 7.79, 6.021], [5.448, 8.908, 12.16], [2.904, 9.268, 12.116], [7.302, 1.797, 8.49], [9.775, 8.676, 9.972], [4.41, 7.724, 5.66], [0.564, 7.515, 6.492], [6.854, 8.36, 11.593], [9.622, 7.086, 5.864], [4.414, 2.258, 5.356], [3.604, 4.083, 10.819], [9.605, 0.474, 11.471], [1.221, 1.483, 8.977], [6.127, 2.892, 8.531], [3.434, 6.524, 6.142], [2.959, 4.793, 14.117], [3.928, 3.719, 7.478], [5.436, 10.142, 5.747], [4.317, 1.161, 7.696], [8.194, 6.815, 6.615], [3.628, 3.622, 5.89], [8.135, 2.38, 7.206], [2.141, 6.759, 12.504], [0.884, 2.815, 6.474], [3.536, 6.479, 7.752], [10.079, 1.417, 9.042], [1.424, 10.497, 6.553], [8.848, 4.271, 8.719], [2.868, 0.084, 5.816], [5.616, 8.594, 6.311], [9.738, 3.281, 10.98], [0.703, 9.109, 6.234], [6.666, 6.73, 12.074], [2.374, 4.047, 11.841], [4.812, 10.171, 10.058], [10.112, 3.799, 6.385], [3.967, 2.78, 9.935], [4.056, 6.493, 9.268], [1.507, 2.741, 7.99], [5.646, 6.102, 9.606], [8.258, 8.848, 12.166], [4.16, 9.091, 11.119], [3.817, 7.822, 10.163], [4.402, 3.998, 19.435], [6.638, 8.843, 20.438], [10.03, 0.882, 22.857], [8.282, 10.266, 22.57], [6.555, 1.03, 20.741], [6.53, 9.944, 24.382], [8.281, 7.543, 22.378], [8.277, 2.293, 22.37], [6.599, 10.19, 18.886], [3.446, 6.702, 16.871], [1.249, 9.246, 18.267], [4.779, 8.797, 23.959], [0.532, 1.539, 18.516], [4.958, 8.879, 18.548], [1.278, 8.798, 23.963], [1.278, 5.02, 22.572], [3.024, 6.458, 20.656], [4.779, 10.267, 22.567], [8.278, 3.544, 23.956], [6.511, 6.32, 20.748], [8.28, 5.018, 22.57], [1.644, 3.967, 19.204], [9.965, 10.294, 18.698], [3.03, 2.251, 24.326], [3.034, 7.503, 24.335], [9.794, 3.613, 20.172], [6.529, 6.132, 22.861], [2.938, 1.509, 20.63], [4.847, 2.27, 20.248], [9.87, 7.638, 16.759], [4.777, 5.019, 22.571], [6.526, 7.504, 24.33], [6.528, 2.252, 24.324], [8.282, 8.814, 18.514], [7.728, 3.761, 17.832], [4.775, 7.544, 22.375], [3.05, 9.036, 20.128], [4.777, 2.293, 22.37], [10.025, 2.25, 24.329], [1.278, 10.268, 22.57], [3.028, 0.882, 22.855], [1.276, 7.546, 22.38], [10.0, 1.049, 20.743], [8.259, 2.288, 20.26], [8.28, 8.796, 23.961], [1.578, 7.84, 16.316], [3.028, 9.944, 24.383], [1.275, 2.295, 22.373], [4.778, 3.544, 23.956], [10.031, 9.943, 24.386], [10.026, 7.501, 24.338], [1.332, 7.862, 20.202], [10.028, 6.134, 22.864], [10.191, 5.166, 18.929], [1.277, 3.546, 23.958], [6.531, 0.881, 22.855], [3.028, 6.134, 22.863], [1.552, 2.744, 17.06], [2.773, 1.271, 17.288], [3.368, 9.177, 16.554], [1.296, 6.544, 18.638], [6.422, 5.023, 19.0], [4.809, 7.732, 20.286], [3.113, 5.362, 18.607], [6.528, 4.692, 24.384], [8.477, 4.863, 15.174], [8.309, 6.024, 18.953], [-0.123, 4.246, 17.223], [4.924, 6.401, 18.809], [10.028, 4.691, 24.386], [1.077, 2.372, 20.27], [3.027, 4.692, 24.386], [5.574, 4.584, 17.01], [8.13, 8.229, 14.67], [6.899, 6.586, 14.41], [5.103, 8.151, 16.61], [2.979, 4.186, 16.924], [6.636, 9.626, 16.78], [6.674, 3.51, 20.292], [7.138, 3.872, 16.095], [7.042, 2.258, 15.601], [6.926, 7.078, 16.578], [4.921, 0.892, 18.792], [9.358, 10.18, 16.636], [10.044, 8.909, 20.268], [0.791, 2.766, 15.293], [1.156, 6.096, 15.711], [4.996, 4.57, 11.616], [4.98, 7.168, 14.803], [8.211, 0.965, 18.751], [8.418, 8.649, 16.429], [8.334, 7.613, 20.269], [3.213, 10.181, 18.302], [4.124, 5.263, 15.536], [0.367, 4.972, 13.269], [6.004, 4.743, 14.647], [10.143, 6.42, 20.734], [0.035, 4.59, 15.153]]}, "run_times": ["melt and quench of 2 cells with the learned potential PET-MAD, 64 runs (170 atoms): 2,104 to 5,144 s each on 4 vCPUs (AMD EPYC, Intel Xeon).", "r²SCAN relaxation, 128 runs (170 atoms): 124 to 938 s each on 16 vCPUs (AMD EPYC, Intel Xeon).", "HSE06 single point, 3 runs (170 atoms): 432 to 1,078 s each on 16 vCPUs (AMD EPYC, Intel Xeon)."]}